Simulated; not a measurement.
{"formula": "MnCrNbTe4", "space_group": "Cm", "property": "phonon spectrum", "method": {"name": "harmonic phonons by finite displacements in r²SCAN", "program": "Our DFT code for the forces and phonopy 4.13 for the interpolation, with our own scripts for the force constants and sums", "known_error": "In our tests of r²SCAN, 11 of 136 crystals with a measured structure had an imaginary mode, and in 7 crystals whose lowest mode was at 20i to 73i cm⁻¹, VASP's lay within 9 cm⁻¹ of it."}, "notes": ["The force constants are from frozen waves at 6 distinct wavevectors, on a superlattice that is at least 7 Å across.", "The electrons are smeared by 0.15 eV, which weakens any anomaly that comes from the Fermi surface.", "The zone's boundary is listed only where a wave doubles the cell.", "The k-points can move a metal's low modes far: in our tests a denser mesh raised one by half in one metal, and made a large imaginary one real in another.", "The dispersion's lines are in the reciprocal axes of the conventional cell, and run from Γ up to the wave that doubles the primitive cell. A point with * is interpolated, which is least sure for the lowest branches, and can make a real mode imaginary. On a superlattice under 10 Å across, a low mode with * can be off by half or more, as one was in our test of HfVGe.", "A negative frequency is an imaginary one.", "Wavevectors q are in the reciprocal axes of the conventional cell.", "The values leave out spin–orbit coupling.", "The remaining notes are on the crystal's structure and ground state.", "r²SCAN can give a metal moments that are too large, or that the real one lacks, and can choose the wrong order."], "caution": "Some of these results are doubtful; see the notes after them.", "values": {"has_imaginary_modes": true, "most_imaginary_frequency_cm-1": -51, "most_imaginary_at": "q = (1/2, 1/2, 0)", "highest_frequency_cm-1": 229, "optical_frequencies_at_gamma_cm-1": [68, 70, 83, 89, 92, 110, 110, 124, 127, 139, 141, 160, 167, 173, 197, 199, 203, 229], "frequencies_at_zone_boundary_cm-1": {"q = (1/2, 1/2, 0)": [-51, 65, 73, 83, 88, 93, 95, 99, 104, 115, 126, 127, 139, 143, 160, 167, 173, 185, 188, 212, 216], "q = (1/2, 1/2, 1/2)": [-40, 65, 75, 80, 86, 91, 96, 102, 104, 110, 120, 128, 139, 147, 162, 167, 173, 185, 192, 216, 220], "q = (1, 0, 1/2)": [39, 44, 48, 49, 65, 70, 88, 95, 110, 110, 118, 131, 138, 145, 162, 165, 174, 195, 197, 199, 221], "q = (1, 0, 0)": [40, 48, 60, 66, 70, 74, 86, 95, 102, 106, 117, 128, 137, 143, 154, 161, 182, 194, 204, 205, 229], "q = (0, 0, 1/2)": [45, 45, 48, 61, 63, 85, 89, 94, 110, 110, 123, 125, 128, 142, 151, 163, 182, 196, 201, 202, 223]}, "dispersion_cm-1": {"(ζ, 0, 0)": {"ζ = 0": [0, 0, 0, 68, 70, 83, 89, 92, 110, 110, 124, 127, 139, 141, 160, 167, 173, 197, 199, 203, 229], "ζ = 1/4*": [13, 14, 21, 68, 72, 81, 89, 92, 110, 110, 123, 127, 138, 142, 160, 164, 175, 197, 200, 204, 229], "ζ = 1/2*": [26, 29, 40, 68, 74, 78, 87, 91, 108, 109, 120, 128, 136, 144, 159, 161, 178, 196, 201, 204, 229], "ζ = 3/4*": [35, 41, 55, 67, 72, 75, 86, 93, 105, 107, 118, 128, 136, 144, 155, 161, 181, 195, 204, 205, 229], "ζ = 1": [40, 48, 60, 66, 70, 74, 86, 95, 102, 106, 117, 128, 137, 143, 154, 161, 182, 194, 204, 205, 229]}, "(0, ζ, 0)": {"ζ = 0": [0, 0, 0, 68, 70, 83, 89, 92, 110, 110, 124, 127, 139, 141, 160, 167, 173, 197, 199, 203, 229], "ζ = 1/4*": [34, 51, 53, 76, 85, 90, 91, 100, 102, 108, 116, 122, 135, 142, 161, 170, 177, 186, 194, 210, 221], "ζ = 1/2*": [-51, 66, 74, 79, 87, 93, 98, 100, 105, 115, 124, 127, 141, 142, 159, 168, 173, 185, 188, 212, 216], "ζ = 3/4*": [36, 54, 58, 73, 82, 85, 88, 98, 109, 120, 123, 131, 132, 140, 156, 164, 180, 186, 195, 210, 221], "ζ = 1": [40, 48, 60, 66, 70, 74, 86, 95, 102, 106, 117, 128, 137, 143, 154, 161, 182, 194, 204, 205, 229]}, "(0, 0, ζ)": {"ζ = 0": [0, 0, 0, 68, 70, 83, 89, 92, 110, 110, 124, 127, 139, 141, 160, 167, 173, 197, 199, 203, 229], "ζ = 1/8*": [12, 16, 25, 68, 70, 80, 89, 93, 109, 111, 125, 126, 134, 144, 160, 165, 174, 197, 200, 203, 228], "ζ = 1/4*": [24, 30, 47, 65, 67, 77, 89, 94, 110, 111, 125, 126, 130, 145, 159, 161, 177, 197, 200, 202, 226], "ζ = 3/8*": [36, 41, 55, 61, 65, 79, 89, 95, 110, 111, 124, 126, 128, 144, 153, 162, 181, 196, 201, 202, 224], "ζ = 1/2": [45, 45, 48, 61, 63, 85, 89, 94, 110, 110, 123, 125, 128, 142, 151, 163, 182, 196, 201, 202, 223]}}, "density_of_states": {"bin_width_cm-1": 20, "percent_of_modes": [0, 3, 6, 12, 14, 13, 13, 7, 10, 10, 8, 2], "percent_imaginary": 1.5}, "mean_frequency_cm-1": null, "zero_point_energy_meV_per_atom": null, "vibrational_entropy_J_per_K_mol_atoms": null, "isochoric_heat_capacity_J_per_K_mol_atoms": null}, "structure": {"cell": {"a": 14.67, "b": 3.956, "c": 6.97, "beta": 118.26}, "sites": [["Mn", "2a", 0, 0, 0], ["Cr", "2a", 0.2628, 0, 0.3004], ["Nb", "2a", 0.7599, 0, 0.7363], ["Te", "2a", 0.1245, 0, 0.4608], ["Te", "2a", 0.3715, 0, 0.0582], ["Te", "2a", 0.6452, 0, -0.0043], ["Te", "2a", 0.8932, 0, 0.55]], "relaxed_in": "r²SCAN", "starting_structure": "a calculated one from the Open Quantum Materials Database"}, "ground_state": {"method": "r²SCAN", "program": "our DFT code", "energy_above_hull_meV_per_atom": 92, "magnetic_order": "antiferromagnetic"}, "notes_on_the_results": {"notes": ["The imaginary modes weren't calculated again with more k-points, although too few can make one where the bands are steep.", "There are imaginary modes at 2 of the 6 wavevectors that were calculated. The lowest calculated mode is 51i cm⁻¹ at q = (1/2, 1/2, 0). It has 60% of its kinetic energy on Nb and 36% on Te. Nb moves furthest. So in r²SCAN the crystal would distort at 0 K, but that functional can invent such a mode in a magnetic metal. In our test it gave a stable ferromagnet (hcp Co) a mode of about 250i cm⁻¹ in two codes, where PBEsol has a real one at 266 cm⁻¹.", "The sums over the modes don't count as values, since they need every mode to be real. With every imaginary mode, which is 1.5% of all, taken as a real one of the same size, the sums over the zone give a mean frequency of 125 cm⁻¹, a zero-point energy of 23.3 meV per atom, and at 298 K an entropy of 40.6 and a heat capacity of 24.1 J/(K·mol of atoms).", "It's calculated as a metal, without LO–TO splitting, so if the real crystal has a gap, the top of each band of modes may be too low.", "The forces are those of its calculated antiferromagnetic order at 0 K."]}, "run_times": {"this_property": ["Our DFT code, r²SCAN single point, 113 runs (spin-polarised): from 89 s (14 atoms, 256 k-points) to 6.4 min (28 atoms, 128 k-points) on 16 vCPUs, summing to 5.4 h.", "phonopy, phonon spectrum and thermal properties from given force constants (7 atoms): 2 s on 4 vCPUs (AMD EPYC).", "phonopy, phonon density of states from given force constants (7 atoms): 1 s on 4 vCPUs (AMD EPYC).", "phonopy, phonon dispersion from given force constants (7 atoms): 1 s on 4 vCPUs (AMD EPYC).", "Together these used 87 vCPU-hours."]}}